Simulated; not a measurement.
{"formula": "MnW3(PO4)6", "space_group": "R3", "property": "relaxed structure and formation energy", "method": {"name": "r²SCAN+U (U = 1.7 eV on Mn and 3 eV on W)", "program": "dft", "known_error": "On oxides and halides with a U in our tests, it missed measured formation enthalpies by 0.03 eV per atom and volumes by 1% on average. Its competing phases and elements may have used one too. Put on one zero, their energies agreed within 0.13 meV per atom in nine of ten, but about one magnetic run in fifty ended in another state."}, "notes": ["The values with spin–orbit coupling rest on a further run, with no atom moved and the spins started along c. All the others leave it out.", "The hull is built from a list of measured and predicted phases of these elements, in the same method. Most of those were relaxed by a learned potential and then loosely by DFT, which in a few left the potential's cell as it was.", "The energies of the metals with a U, and of O₂, F₂ and Cl₂, each have a shift that is fitted to measured formation enthalpies.", "A label such as W1 counts that element's sites, in the structure's order.", "The formation energy is relative to Mn's fitted energy, W's fitted energy, black P (measured enthalpies usually start from red P or else from white P, which lies higher) and O₂'s fitted energy.", "Our list of phases has no other structure of this formula, so none was compared.", "The relaxed crystal is itself among the listed phases, one from the Materials Project.", "The formation energy isn't corrected for spin–orbit coupling.", "The gap in r²SCAN+U may be too narrow, but a U on Mo or W can also open a gap in a crystal that is really a metal.", "The magnetic orders were compared without spin–orbit coupling, which is strong on W, and can change which is lowest.", "r²SCAN+U can choose the wrong magnetic order, or give one to a crystal that really has none."], "caution": "Some of these results are doubtful; see the notes after them.", "values": {"formation_energy_eV_per_atom": -2.329, "energy_above_hull_meV_per_atom": 16, "band_gap_eV": 0.83, "gap_is_direct": true, "least_direct_gap_eV": 0.83, "density_g_per_cm3": 4.15, "volume_Å3_per_atom": 13.83, "magnetic_order": "ferromagnetic", "kind_of_order_is_decided_in_this_method": false, "net_moment_μB_per_formula_unit": 7.0, "band_gap_with_spin_orbit_eV": 0.75, "dimensions_of_bonding": 3, "is_polar": true, "nearest_neighbours_Å": {"P–O": 1.47, "W–O": 1.89, "Mn–O": 2.11}, "neighbours": {"Mn": "6 O (3 at 2.11 and 3 at 2.15 Å) [MnO₆ octahedron]", "W1 and W3": "6 O at 1.94 to 1.97 Å [WO₆ octahedron]", "W2": "6 O (3 at 1.89 and 3 at 1.90 Å) [WO₆ octahedron, angles 87 to 93°]", "P1 and P2": "4 O at 1.47 to 1.58 Å", "O1, O2, O3, O5, O6 and O8": "1 P at 1.54 to 1.58 Å and 1 W at 1.89 to 1.97 Å (P–O–W 147 to 159°)", "O4 and O7": "1 P at 1.47 to 1.48 Å and 1 Mn at 2.11 to 2.15 Å (P–O–Mn 140 to 142°)"}, "lowest_mixture_of_other_formulas": [{"formula": "W2O3(PO4)2", "space_group": "Pnma", "share_of_atoms": 0.441, "formation_energy_eV_per_atom": -2.304, "structure_is_from": "the Materials Project"}, {"formula": "WP2O7", "space_group": "P2_1", "share_of_atoms": 0.294, "formation_energy_eV_per_atom": -2.334, "structure_is_from": "the Materials Project"}, {"formula": "MnP2O6", "space_group": "C2/c", "share_of_atoms": 0.265, "formation_energy_eV_per_atom": -2.427}], "energy_above_that_mixture_meV_per_atom": 16}, "structure": {"cell": {"a": 8.628, "c": 21.889}, "sites": [["Mn", "3a", 0, 0, -0.0012], ["W", "3a", 0, 0, 0.2185], ["W", "3a", 0, 0, 0.5023], ["W", "3a", 0, 0, 0.7174], ["P", "9b", 0.0474, 0.385, 0.7758], ["P", "9b", 0.0548, 0.6731, 0.2778], ["O", "9b", -0.0277, 0.8114, 0.554], ["O", "9b", 0.0511, 0.2091, 0.7673], ["O", "9b", 0.0124, 0.8257, 0.2712], ["O", "9b", 0.0698, 0.227, 0.0568], ["O", "9b", 0.1488, 0.4684, 0.8361], ["O", "9b", 0.1426, 0.4898, 0.1223], ["O", "9b", 0.1754, 0.7401, 0.6127], ["O", "9b", 0.1787, 0.7218, 0.3344]], "relaxed_in": "r²SCAN+U (U = 1.7 eV on Mn and 3 eV on W)", "before_relaxation": {"source": "a calculated one from the Materials Project", "space_group": "R3", "cell": {"a": 8.825, "c": 22.199}, "sites": [["Mn", "3a", 0, 0, 0], ["W", "3a", 0, 0, 0.2172], ["W", "3a", 0, 0, 0.5034], ["W", "3a", 0, 0, 0.7174], ["P", "9b", 0.0474, 0.3797, 0.7764], ["P", "9b", 0.0494, 0.6707, 0.2771], ["O", "9b", 0.0026, 0.8259, 0.5548], ["O", "9b", 0.0279, 0.1949, 0.7711], ["O", "9b", 0.0385, 0.8403, 0.2699], ["O", "9b", 0.0443, 0.2206, 0.0549], ["O", "9b", 0.1563, 0.4631, 0.8348], ["O", "9b", 0.1563, 0.4778, 0.1234], ["O", "9b", 0.1591, 0.7033, 0.6111], ["O", "9b", 0.1639, 0.6997, 0.3344]]}}, "notes_on_the_results": {"notes": ["DFT reaches this structure both by itself and after a learned potential has taken the relaxation's first steps. No distortion of lower symmetry was looked for, except any that an order of spins or orbitals brings, so the crystal may be unstable against one.", "The lowest orders that were compared lie within 1 meV per magnetic atom of each other, so in this method the crystal would order only below about 10 K, if at all, unless other pairs of spins couple more strongly.", "Through its 6 O, Mn shares corners with 6 P. Through its 6 O, each W shares corners with 6 P. Through its 4 O, each P shares corners with 1 Mn and 3 W.", "The magnetic order is undecided, since the lowest states are too close to rank with confidence.", "The gap depends on the order: in r²SCAN+U and on the same k-points, another state, with opposed spins and no net moment, has a gap that is 0.12 eV wider.", "Occupations of the d shells' natural orbitals, out of 1 for each spin, with U = 1.7 eV on Mn and 3 eV on W: Mn, majority 1.00 × 3, 0.97 × 2 and minority 0.08 × 2, 0.02 × 3; W1, majority 0.97, 0.34 × 2, 0.28 × 2 and minority 0.33 × 2, 0.25 × 2, 0.19; W2, majority 0.37 × 2, 0.36 × 2, 0.35 and minority 0.37 × 2, 0.31 × 3; W3, majority 0.96, 0.35 × 2, 0.28 × 2 and minority 0.33 × 2, 0.24 × 2, 0.20.", "The electrons with a U may settle in several states, and this is the lowest that a search found in this cell.", "The band gap is direct, at a point near k = (0.42, −0.27, 0.52). Both edges of the gap belong to the majority spin. The valence bands are as high at a point near k = (0.43, 0.08, 0.67), to within 0.01 eV. Here k is in the reciprocal axes of the conventional cell."]}, "run_times": {"relaxation_and_ground_state": ["The learned potential PET-OMat, first guess at the structure, which DFT may not use (34 atoms): 10 s on 4 vCPUs (Intel Xeon).", "r²SCAN+U single point, 21 runs (spin-polarised): from 15 s (34 atoms, 25 k-points) to 5.1 min (136 atoms, 16 k-points, light settings) on 16 vCPUs (AMD EPYC), summing to 26 min.", "r²SCAN+U single point (136 atoms, 64 k-points, spin-polarised): 13 min on 32 vCPUs (AMD EPYC).", "r²SCAN+U single point, 2 runs (34 atoms, 16 k-points, spin-polarised, light settings): 21 s each on 4 vCPUs (AMD EPYC).", "r²SCAN+U search for the lowest filling of the orbitals, 3 runs (34 atoms, 9 k-points, spin-polarised, light settings): 35 s to 15 min each on 4 vCPUs (AMD EPYC), summing to 22 min.", "r²SCAN+U relaxation, 2 runs (34 atoms, spin-polarised): 41 s (25 k-points, 9 steps) and 50 s (50 k-points, 8 steps) on 16 vCPUs (AMD EPYC).", "r²SCAN+U single point with band energies, 3 runs (34 atoms, spin-polarised): from 28 s (3×3×3 k-mesh, bands at 17 k-points) to 2.6 min (256 k-points, bands at 68 k-points) on 16 vCPUs (AMD EPYC), summing to 5.3 min.", "r²SCAN+U+SOC single point with band energies (34 atoms, 3×3×3 k-mesh, bands at 17 k-points): 4.7 min on 16 vCPUs (AMD EPYC).", "Together these used 18 vCPU-hours."]}}